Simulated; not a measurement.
{"material": "amorphous SiO₂/largely crystalline HfO₂ with an oxide layer of 50% Ba and 50% Mg", "family": "dipole layers between amorphous silica and largely crystalline hafnia", "design": {"dopant": "Ba", "codopant": "Mg", "share": 50}, "added_cations_1e14_per_cm2": {"Ba": 3.63, "Mg": 3.63}, "method": "Learned potentials made this structure. NEP89 quenched the two films, and PET-MAD relaxed them, and then, with every mass set to 25 u, melted the middle of the stack at 5000 K, held it at 3200 K for 4.5 ps, cooled it to 1400 K in 9 ps and then to 100 K, and relaxed it. r²SCAN at 500 eV (PAW, Γ point, dipole correction) then relaxed it for up to 12 steps, towards 0.12 eV/Å. Atoms tagged 0 stayed where the potentials put them, and those tagged 2 moved as one body. The undoped stacks' and crystalline oxides' values were calculated beforehand in the DFT code, with the same PAW files. A threshold shift is the vacuum step of a blank, which is the same stack with a layer of HfO₂, less this stack's.", "check_against_measurements": "This method missed its check: for six elements, differences between mean shifts were 0.32 V off, where 0.25 was allowed and predicting no change gives 0.44. That supports a large change's direction, and not its size. The other quantities are unchecked. No measured shift was compared for Ba.", "limits": "There is no silicon channel, gate metal or fixed charge, and the layer was put at the interface by hand. The potentials have no explicit long-range electrostatics. PET-MAD's energies favour large dipoles more than r²SCAN's do, so it probably exaggerates differences between layers. The slab's free faces can set its gap. The melt's height is fixed by an assumed volume for each oxide, which the added thickness mostly repeats.", "note": "This is one small glass. Its step scatters from glass to glass by 0.6 to 1.2 V, depending on the layer, so only the mean of many is a prediction. A state's shares are as the DFT code divides it among the atoms, and another division would give other shares.", "zero_of_the_shifts": "The blank only adds HfO₂ to HfO₂, which should shift nothing, yet its vacuum step lies 0.26 ± 0.05 V from that of the stack with no layer, for an unknown cause. So the zero of these shifts is unsure by about that much, and those from the blank were mostly more negative than the measured ones.", "threshold_shift_of_all_cells_V": {"mean": -0.983, "standard_error": 0.074, "cells": 128, "mean_from_the_stack_with_no_layer": -0.718}, "r2SCAN": {"vacuum_step_hafnia_less_silica_eV": 0.972, "slab_gap_eV": 3.821, "highest_filled_state_shares": {"Si": 0.0, "O": 0.95, "Hf": 0.04, "Mg": 0.0, "Ba": 0.0}, "lowest_empty_state_shares": {"Si": 0.24, "O": 0.65, "Hf": 0.04, "Mg": 0.05, "Ba": 0.02}, "threshold_shift_V": -1.369, "largest_force_left_eV_per_angstrom": 0.081, "dopants": {"Ba": {"effective_coordination_number": 6.23, "oxygen_bond_angstrom": 2.744, "share_of_its_oxygens_on_Si": 0.79, "share_of_its_oxygens_on_Hf": 0.38}, "Mg": {"effective_coordination_number": 3.79, "oxygen_bond_angstrom": 1.974, "share_of_its_oxygens_on_Si": 0.67, "share_of_its_oxygens_on_Hf": 0.47}}, "Si_O_Si_bridges": 38, "oxygens_on_one_Si": 20, "O_O_bonds": 0}, "structure_from_the_learned_potentials": {"cell_angstrom": [10.5, 10.5, 30.0], "elements": "Si O O Si Si Si Si O O Si Si O Si O O O O O O Si O O Si O O O O Si O Si O Si O O O O O O Si O O O Si O Si O Si Si O Si O Si Si O O Si O O O O O O O Si O Si O O O O O O O O O O Hf O O O O O O Hf Hf O Hf Hf Hf Hf O Hf O O Hf Hf Hf O O O O O O Hf Hf O O O O O O O Hf O O Hf O O O O O Hf O Hf O O O O O O O Hf O Hf O Hf Hf O O O Hf O Hf Hf Mg O O Ba O O O Mg Ba Ba Mg O O Mg O Ba", "tags": "1110011111001010100011011001101010001010101110000111001010011011011101011112112112111111121112112111212211211121221112212111221212211211211122111111111111111111", "positions_angstrom": [[6.37, 9.541, 14.233], [4.024, 4.478, 10.681], [6.193, 6.117, 12.002], [3.596, 3.694, 6.667], [5.059, 10.08, 8.487], [7.55, 6.005, 11.125], [1.788, 7.384, 11.793], [8.312, 1.668, 11.275], [8.719, 8.069, 17.285], [9.5, 8.253, 12.389], [6.963, 6.134, 8.255], [6.933, 4.547, 8.545], [9.583, 0.612, 11.205], [4.485, 0.013, 5.277], [6.436, 8.037, 13.612], [4.47, 0.942, 7.791], [0.421, 8.162, 11.598], [0.477, 1.61, 7.934], [4.698, 9.013, 7.339], [1.615, 8.083, 7.126], [3.771, 1.809, 15.197], [10.198, 5.745, 9.405], [4.222, 6.594, 6.62], [7.106, 0.29, 13.539], [7.812, 4.353, 10.815], [10.227, 4.294, 7.276], [6.672, 10.283, 8.654], [8.887, 4.537, 14.521], [4.801, 9.928, 14.359], [5.058, 1.201, 6.274], [8.681, 6.994, 11.698], [3.952, 9.093, 5.876], [9.968, 0.064, 9.732], [4.401, 7.62, 5.34], [2.312, 8.982, 5.917], [0.42, 6.954, 7.054], [2.482, 3.755, 13.41], [8.428, 6.353, 7.552], [4.206, 3.151, 9.777], [5.656, 6.439, 7.363], [0.358, 1.252, 11.95], [4.059, 3.789, 8.215], [1.282, 4.794, 13.13], [3.291, 1.951, 10.381], [7.248, 3.314, 9.534], [4.502, 2.638, 5.823], [7.608, 0.792, 7.755], [0.862, 3.185, 7.751], [8.03, 2.126, 8.626], [6.429, 6.371, 13.962], [1.761, 6.359, 13.082], [0.959, 5.028, 10.156], [9.959, 5.845, 7.793], [2.048, 3.235, 6.651], [9.025, 9.766, 11.979], [10.395, 0.1, 8.188], [7.028, 6.8, 9.721], [1.39, 3.783, 9.178], [3.802, 5.15, 6.019], [4.444, 9.656, 9.862], [0.735, 4.336, 11.618], [8.996, 0.065, 7.326], [0.758, 1.904, 17.975], [3.441, 0.403, 14.431], [0.916, 9.347, 7.927], [8.036, 9.537, 16.932], [5.82, 2.688, 10.008], [9.706, 8.228, 13.967], [6.688, 1.162, 6.439], [1.918, 6.324, 10.481], [2.917, 7.122, 7.535], [7.808, 5.431, 13.678], [4.534, 0.806, 18.323], [1.333, 3.49, 20.026], [1.938, 10.028, 18.385], [6.696, 0.252, 24.723], [7.288, 2.127, 12.934], [8.594, 2.966, 14.152], [8.626, 6.028, 23.083], [9.689, 5.228, 19.881], [3.38, 3.146, 18.057], [9.89, 3.988, 22.342], [5.789, 3.616, 16.598], [7.955, 4.174, 20.067], [2.911, 5.202, 17.912], [6.35, 1.612, 19.879], [2.544, 1.394, 18.999], [5.19, 6.544, 19.959], [0.159, 2.315, 21.447], [5.223, 5.828, 23.593], [9.07, 7.485, 20.995], [5.508, 2.296, 21.739], [6.677, 8.441, 20.611], [3.536, 9.42, 23.551], [5.629, 10.162, 19.811], [10.345, 5.951, 21.736], [7.562, 7.606, 22.377], [3.845, 2.389, 20.509], [6.542, 6.537, 15.636], [2.352, 9.983, 15.166], [6.608, 4.83, 24.567], [0.936, 4.935, 17.535], [0.328, 7.529, 22.847], [5.456, 9.871, 23.533], [2.641, 8.506, 19.526], [3.534, 5.306, 19.92], [7.37, 2.695, 22.633], [6.206, 6.086, 21.757], [8.126, 3.835, 18.167], [3.724, 7.55, 21.26], [1.948, 2.491, 22.468], [3.71, 10.24, 20.645], [2.7, 0.563, 22.295], [6.021, 7.899, 23.703], [4.726, 8.373, 18.973], [6.923, 5.327, 17.156], [5.935, 4.062, 19.961], [6.341, 0.284, 21.916], [4.582, 4.115, 22.57], [9.499, 9.672, 19.755], [3.469, 6.56, 24.095], [2.86, 4.098, 21.428], [1.066, 7.996, 20.525], [10.401, 3.635, 18.516], [8.504, 9.286, 22.994], [9.848, 0.82, 22.438], [2.444, 7.215, 17.953], [8.86, 2.415, 24.672], [5.02, 5.851, 17.927], [1.796, 5.654, 22.06], [4.416, 1.306, 23.119], [8.242, 8.148, 19.285], [9.217, 2.583, 20.046], [8.138, 0.944, 23.554], [3.001, 8.394, 11.748], [10.216, 9.25, 21.682], [8.262, 4.071, 23.768], [7.273, 6.255, 19.035], [1.321, 0.829, 20.582], [6.94, 9.471, 15.751], [2.419, 7.687, 22.851], [1.414, 9.618, 22.599], [5.283, 2.71, 18.475], [4.321, 3.713, 15.053], [2.08, 2.277, 11.964], [5.578, 3.013, 13.274], [9.246, 0.062, 16.764], [4.336, 8.121, 16.395], [5.021, 5.479, 14.017], [3.207, 5.046, 15.946], [3.009, 0.774, 12.903], [4.987, 4.568, 12.29], [0.055, 0.313, 14.495], [0.294, 6.962, 16.003], [3.37, 10.35, 11.255], [7.127, 9.704, 18.31], [10.477, 4.794, 14.107], [10.476, 0.131, 18.355], [8.763, 5.008, 16.041], [4.404, 7.081, 10.085]]}, "structure_after_r2SCAN": {"cell_angstrom": [10.5, 10.5, 30.0], "elements": "Si O O Si Si Si Si O O Si Si O Si O O O O O O Si O O Si O O O O Si O Si O Si O O O O O O Si O O O Si O Si O Si Si O Si O Si Si O O Si O O O O O O O Si O Si O O O O O O O O O O Hf O O O O O O Hf Hf O Hf Hf Hf Hf O Hf O O Hf Hf Hf O O O O O O Hf Hf O O O O O O O Hf O O Hf O O O O O Hf O Hf O O O O O O O Hf O Hf O Hf Hf O O O Hf O Hf Hf Mg O O Ba O O O Mg Ba Ba Mg O O Mg O Ba", "tags": "1110011111001010100011011001101010001010101110000111001010011011011101011112112112111111121112112111212211211121221112212111221212211211211122111111111111111111", "positions_angstrom": [[6.109, 9.081, 14.286], [3.892, 4.327, 10.737], [6.129, 5.798, 11.82], [3.596, 3.694, 6.667], [5.059, 10.08, 8.487], [7.543, 5.858, 11.085], [1.762, 7.13, 11.974], [8.163, 1.368, 11.348], [8.247, 7.516, 17.332], [9.428, 8.049, 12.492], [6.963, 6.134, 8.255], [6.933, 4.547, 8.545], [9.498, 0.386, 11.257], [4.485, 0.013, 5.277], [6.218, 7.57, 13.689], [4.47, 0.942, 7.791], [0.427, 7.98, 11.851], [0.477, 1.61, 7.934], [4.698, 9.013, 7.339], [1.615, 8.083, 7.126], [3.567, 1.389, 15.149], [10.187, 5.739, 9.401], [4.222, 6.594, 6.62], [6.959, -0.225, 13.625], [7.93, 4.244, 10.726], [10.227, 4.294, 7.276], [6.672, 10.283, 8.654], [8.647, 4.14, 14.586], [4.554, 9.498, 14.258], [5.058, 1.201, 6.274], [8.664, 6.75, 11.809], [3.952, 9.093, 5.876], [9.976, 0.035, 9.738], [4.401, 7.62, 5.34], [2.312, 8.982, 5.917], [0.42, 6.954, 7.054], [2.185, 3.386, 13.414], [8.428, 6.353, 7.552], [4.118, 3.066, 9.764], [5.656, 6.439, 7.363], [0.207, 1.027, 12.089], [4.059, 3.789, 8.215], [1.044, 4.507, 13.163], [3.222, 1.834, 10.31], [7.228, 3.298, 9.514], [4.502, 2.638, 5.823], [7.608, 0.792, 7.755], [0.862, 3.185, 7.751], [8.03, 2.126, 8.626], [6.214, 5.964, 14.133], [1.628, 6.045, 13.214], [0.872, 4.948, 10.201], [9.959, 5.845, 7.793], [2.048, 3.235, 6.651], [8.93, 9.481, 11.889], [10.395, 0.1, 8.188], [7.077, 6.781, 9.724], [1.39, 3.783, 9.178], [3.802, 5.15, 6.019], [4.442, 9.549, 9.837], [0.515, 4.221, 11.611], [8.996, 0.065, 7.326], [0.316, 1.309, 17.9], [3.229, 0.005, 14.36], [0.916, 9.347, 7.927], [7.583, 9.002, 17.037], [5.779, 2.708, 9.998], [9.479, 8.073, 14.081], [6.688, 1.162, 6.439], [1.866, 6.175, 10.601], [2.917, 7.122, 7.535], [7.579, 5.075, 13.766], [4.031, 0.152, 18.307], [0.808, 2.821, 20.023], [1.413, 9.387, 18.364], [6.142, -0.447, 24.714], [7.136, 1.616, 13.018], [8.397, 2.565, 14.213], [8.072, 5.329, 23.074], [9.152, 4.5, 19.882], [2.944, 2.53, 18.049], [9.336, 3.289, 22.332], [5.368, 3.089, 16.536], [7.447, 3.386, 20.038], [2.504, 4.595, 17.857], [5.81, 0.983, 19.89], [2.066, 0.761, 18.976], [4.676, 5.902, 19.958], [-0.38, 1.622, 21.452], [4.67, 5.129, 23.583], [8.525, 6.78, 20.996], [4.93, 1.627, 21.754], [6.124, 7.749, 20.621], [2.983, 8.721, 23.542], [5.104, 9.504, 19.844], [9.787, 5.253, 21.742], [7.009, 6.907, 22.368], [3.287, 1.699, 20.532], [6.18, 6.075, 15.768], [2.12, 9.612, 15.09], [6.054, 4.131, 24.558], [0.532, 4.304, 17.511], [-0.226, 6.83, 22.838], [4.902, 9.172, 23.523], [2.105, 7.866, 19.522], [3.02, 4.65, 19.896], [6.816, 1.996, 22.624], [5.648, 5.384, 21.747], [7.65, 3.153, 18.119], [3.183, 6.878, 21.249], [1.394, 1.792, 22.458], [3.151, 9.571, 20.627], [2.146, -0.136, 22.286], [5.468, 7.2, 23.694], [4.202, 7.754, 18.976], [6.484, 4.726, 17.212], [5.431, 3.422, 19.81], [5.788, -0.415, 21.906], [4.028, 3.416, 22.56], [8.943, 9.012, 19.826], [2.916, 5.861, 24.086], [2.308, 3.426, 21.385], [0.526, 7.305, 20.495], [9.939, 3.035, 18.476], [7.951, 8.587, 22.985], [9.295, 0.121, 22.429], [1.978, 6.599, 17.917], [8.307, 1.716, 24.663], [4.563, 5.284, 17.917], [1.243, 4.955, 22.051], [3.863, 0.607, 23.11], [7.708, 7.49, 19.315], [8.748, 1.836, 19.961], [7.584, 0.245, 23.544], [3.03, 8.083, 11.898], [9.656, 8.552, 21.712], [7.708, 3.372, 23.759], [6.811, 5.601, 19.057], [0.758, 0.164, 20.512], [6.497, 9.011, 15.848], [1.866, 6.988, 22.841], [0.861, 8.919, 22.59], [4.83, 2.039, 18.361], [4.001, 3.314, 14.895], [1.966, 1.959, 11.936], [5.457, 2.561, 13.175], [8.781, -0.459, 16.922], [3.88, 7.646, 16.392], [4.865, 5.043, 13.908], [2.884, 4.548, 15.883], [2.887, 0.46, 12.836], [5.14, 4.187, 12.155], [-0.18, 0.1, 14.836], [-0.114, 6.554, 16.148], [3.35, 9.968, 11.306], [6.619, 9.094, 18.379], [10.222, 4.484, 14.141], [9.95, -0.381, 18.578], [8.444, 4.526, 16.125], [4.374, 6.85, 10.126]]}, "run_times": ["melt and quench of 2 cells with the learned potential PET-MAD, 64 runs (160 atoms): 2,010 to 4,848 s each on 4 vCPUs (AMD EPYC, Intel Xeon).", "r²SCAN relaxation, 128 runs (160 atoms): 110 to 1,041 s each on 16 vCPUs (AMD EPYC, Intel Xeon).", "HSE06 single point, 4 runs (160 atoms): 398 to 559 s each on 16 vCPUs (AMD EPYC)."]}